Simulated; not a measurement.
{"formula": "Sc2Au6In", "space_group": "C2/m", "property": "Bader charges", "method": {"name": "r²SCAN, with Bader's analysis of the density", "program": "our DFT code", "known_error": "In our tests on over 100 crystals, our DFT code's and VASP's mean charges of an element differed by 0.01 e in the median, and by about 0.3 e at most, in perchlorates, where our DFT code's match a calculation with all the electrons."}, "notes": ["Sites are numbered by element in the order of the structure's list, and are given only where an element's atoms differ by 0.05 e or more.", "A Bader charge is not an oxidation state: in a salt it's usually smaller, and in an alloy it also counts how the atoms share the space.", "Our own script averages the atoms' charges, and gives any maximum of the density on a bond between two like atoms of a non-metal or metalloid to those atoms.", "Electrons between the atoms, as in an electride, count as an atom's unless the density has a maximum there.", "The values leave out spin–orbit coupling."], "values": {"mean_charges_e": {"Sc": 1.7, "Au": -0.7, "In": 0.78}, "charges_of_unlike_sites_e": {"Au1": -0.57, "Au2": -0.76}, "mean_basin_volumes_Å3": {"Sc": 10.4, "Au": 21.7, "In": 16.4}}, "structure": {"cell": {"a": 5.016, "b": 15.194, "c": 5.029, "beta": 119.25}, "sites": [["Sc", "4g", 0, 0.1643, 0], ["Au", "4i", 0.3323, 0, 0.1721], ["Au", "8j", 0.1619, 0.3293, 0.3246], ["In", "2c", 0, 0, 0.5]], "relaxed_in": "r²SCAN", "starting_structure": "a calculated one from the Alexandria database"}, "ground_state": {"method": "r²SCAN", "program": "our DFT code", "energy_above_hull_meV_per_atom": 48, "magnetic_order": "none"}, "run_times": {"this_property": ["Our DFT code, r²SCAN single point with Bader charges (9 atoms, 600 k-points): 20 s on 16 vCPUs (AMD EPYC)."]}}